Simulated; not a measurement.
{"formula": "FePd4Au5", "space_group": "C2/m", "property": "magnetic ground state among collinear orders", "method": {"name": "r²SCAN", "program": "dft", "known_error": "On metals of V to Ni other than oxides and halides in our tests, it told rightly whether a magnet has a net moment or is an antiferromagnet in 82 of 96, made strong magnets' net moments 14% too large on average, and gave moments to 13 of 22 that have no magnetic order. Its competing phases and elements may have used any of our builds. Put on one zero, their energies agreed within 0.13 meV per atom in nine of ten, but about one magnetic run in fifty ended in another state."}, "notes": ["The moments are spins alone, and a site's is that within a sphere whose radius is about 0.4 of its atom's shortest bond.", "A label such as Pd1 counts that element's sites, in the structure's order.", "The values with spin–orbit coupling rest on a further run, with no atom moved and the spins started along c. All the others leave it out.", "Moments that are too large can reverse the polarisation's sign, as they do in iron.", "r²SCAN puts the magnetic metals Cr, Fe and Co too low in energy beside many of their compounds, so one that has been made can seem unstable, most of all where that element is among its competing phases.", "In our tests r²SCAN made most magnetic metals' net moments too large, a few by over half. A weak moment can be several times too large, and even a large one may not be real."], "caution": "Some of these results are doubtful; see the notes after them.", "structure": {"cell": {"a": 14.689, "b": 2.839, "c": 8.011, "beta": 106.57}, "sites": [["Fe", "2a", 0, 0, 0], ["Pd", "4i", 0.1982, 0, 0.0993], ["Pd", "4i", 0.4038, 0, 0.7173], ["Au", "2c", 0, 0, 0.5], ["Au", "4i", 0.201, 0, 0.6011], ["Au", "4i", 0.4011, 0, 0.1882]], "relaxed_in": "r²SCAN", "starting_structure": "a calculated one from the Alexandria database"}, "values": {"magnetic_order": "ferromagnetic", "kind_of_order_is_decided_in_this_method": true, "net_moment_μB_per_formula_unit": 3.99, "magnetisation_T": 0.29, "site_moments_μB": {"Fe": 3.49, "Pd1": 0.1, "Pd2": 0.18}, "spin_polarisation_at_fermi_level_percent": -42, "with_spin_orbit": {"sizes_of_spin_moments_μB": {"Fe": 3.51, "Pd": 0.16}, "net_spin_moment_μB_per_formula_unit": 4.17}, "without_it_on_the_same_k_points": {"sizes_of_spin_moments_μB": {"Fe": 3.51, "Pd": 0.17}, "net_spin_moment_μB_per_formula_unit": 4.19}, "list_of_orders": [{"order": "parallel spins", "energy_meV_per_magnetic_atom": 0}, {"order": "spins opposed in none of the Fe–Fe pairs at 2.84 Å, all at 7.48 Å and none at 8.01 Å", "energy_meV_per_magnetic_atom": 2.8}, {"order": "spins opposed in none of the Fe–Fe pairs at 2.84 Å, none at 7.48 Å and all at 8.01 Å", "energy_meV_per_magnetic_atom": 4.3}, {"order": "spins opposed in none of the Fe–Fe pairs at 2.84 Å, all at 7.48 Å and all at 8.01 Å", "energy_meV_per_magnetic_atom": 19.6}, {"order": "spins opposed in all of the Fe–Fe pairs at 2.84 Å, half at 7.48 Å and none at 8.01 Å", "energy_meV_per_magnetic_atom": 126}]}, "ground_state": {"method": "r²SCAN", "program": "dft", "energy_above_hull_meV_per_atom": 52}, "notes_on_the_results": {"notes": ["By their coarse meshes of k-points, the list's energies can be several meV off.", "The polarisation is averaged over about 0.1 eV, and is negative since it favours the minority spin.", "This is the lowest state found from ten collinear starts. The list's distances and energies, per Fe, are from rougher runs with fewer k-points, on the structure relaxed from parallel spins. With the two compared states relaxed and with the full k-points, the best other state lies 5.0 meV per Fe higher. The list leaves out further states, from +65 up."]}}